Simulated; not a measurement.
{"step": "Mo(cyclo[C(CHCH3)CHCHCHCH])(EtCp)* → Mo(EtCp)* + cyclo[C(CHCH3)CHCHCHCH]*", "abbreviations": {"EtCp": "ethylcyclopentadienyl, C7H9"}, "face": "Mo(110)", "about": "Part of a network of reactions for the thermal atomic layer deposition of Mo on itself. The slab was cut from the crystal at rev-vdW-DF2's lattice (a = 3.149 Å), and is 6.7 Å thick, with its lowest 50% of atoms held. In rev-vdW-DF2's tests of this slab with Cl, CO and an adatom, a finer k-mesh than the energies' moved an energy of adsorption by up to 0.03 eV (1.5%), a wider cell (where the site was the same) by 0.02 eV (0.8%), and more held layers by 0.02 eV (0.9%), where the percentages are of those energies' mean size. ", "method": "Plane-wave PAW DFT in our DFT code. rev-vdW-DF2 made the structures and vibrations, from starts that learned potentials proposed, and r²SCAN+rVV10, optB88-vdW and RPBE are single points on those structures. optB88-vdW is close kin to rev-vdW-DF2, so their agreement shows little, and RPBE has no dispersion, so it binds large fragments too weakly. A star marks what is adsorbed. Each fragment is alone in its cell on a clean face, where a film that grows is crowded and rough. Energies are electronic, with no zero-point energy unless they say so. The slab is Mo100, with its lowest 50 atoms held, in a cell of 1.75 nm² by 25 Å, with a dipole correction. Its k-mesh is 2×2 shifted for structures and 3×3 for energies, which are extrapolated from a Gaussian smearing of 0.2 eV. Each energy had a search for lower electronic states. rev-vdW-DF2's also tested for a magnet, and the other methods have spin only where it found one. Wavenumbers are with the slab held still, so by the reduced mass the stretch of a bond to one of its atoms is too low, by up to about half where that atom is much the lighter. Reactants and products are each at their lowest found, and apart, from runs that aren't among those timed here. Atoms count as bonded within 1.22 times the sum of their covalent radii plus 0.1 Å, and hollows of different stacking aren't told apart.", "search": "The learned potential PET-MAD began 32 scans, and refined the lowest, which it also tried at 24 other places. Another learned potential climbed from 32 copies of the lowest tops. DFT tried 2 of the lowest paths, and a lower one may exist. Moves between sites and conformers are taken to be faster than the step. One calculator jumped between all these structures, which is the likely cause of any warning on its trajectory's energy.", "known_errors": ["Against 15 barriers of small molecules on Ru, Rh, Ir and NiAl, derived from measurements (three are those of functionals that match molecular beams, one of them RPBE), the mean absolute error was 0.41 eV (46% of the mean size) in rev-vdW-DF2, 0.50 (55%) in r²SCAN+rVV10, 0.35 (39%) in optB88-vdW and 0.16 (18%) in RPBE. On average rev-vdW-DF2 put the 7 from the gas 0.56 eV (77%) too low, the 5 splittings on the surface 0.29 eV (31%) too low and the 3 recombinations 0.28 eV (22%) too high. In rev-vdW-DF2, 29 differences between them of over 0.2 eV (0.87 on average) were 58% off, and 86% had the right sign. So rev-vdW-DF2 missed our pass mark (0.2 eV and 25%, with differences under 50% off and 85% right in sign). RPBE met it. Trends between faces are barely tested. No measured case had a halogen, a precursor or a large ligand, or was on Mo or a silicide.", "In all 26 whole reactions that were checked against tabulated enthalpies (of metal halides, carbonyls and RuO₄), all four methods put the way from the gaseous precursor to the film too far uphill, by a mean 1.6 to 1.9 eV a molecule (47% to 57% of the mean size). Their spread doesn't show this error, and how it's shared among the steps is unknown.", "A random 162 steps were searched again on PET-MAD alone, about three times as hard and from another seed. In rev-vdW-DF2 its top was over 0.1 eV lower (about 14% of a typical barrier) in 24, and that much higher in 11. Only 10 of the lower ones were converged saddles that lead to the products, and those were at most 0.5 eV lower.", "As a test of the program alone, VASP made r²SCAN+rVV10 single points on the same structures for 1099 steps of smaller fragments without spin. Its barriers differed from our DFT code's by a mean 0.004 eV (0.6% of their mean size), and by at most 0.03."], "outcome": "The top is a saddle that was converged on DFT's forces, with a negative curvature along its mode. DFT relaxations from its two sides gave the structures before and after it. Those could stop at 0.05 eV/Å, so either may be a shelf and no true minimum.", "top_above_the_reactants_eV": {"rev-vdW-DF2": 0.56, "r²SCAN+rVV10": 0.6, "optB88-vdW": 0.51, "RPBE": 0.49, "range": "0.11 eV, 20% of their mean size (0.09 eV without RPBE)"}, "reaction_energy_eV": {"rev-vdW-DF2": -0.08, "r²SCAN+rVV10": -0.16, "optB88-vdW": 0.02, "RPBE": 0.46, "range": "0.62 eV, 344% of their mean size (0.18 eV without RPBE)", "signs": "differ, but only by RPBE's"}, "rates": {"about": "By transition-state theory, at kT/h over the highest in free energy of the top and the two sides, with no tunnelling, diffusion or count of equivalent paths. Where two fragments meet, a constant is per site, and is to be multiplied by both coverages. The adsorbate's atoms vibrate harmonically on a rigid slab, with imaginary modes and those under 50 cm⁻¹ raised to that, which understates the entropy of what is loosely bound.", "°C": [200, 300, 400], "forward": {"rev-vdW-DF2_zero_point_change_to_the_top_eV": -0.04, "rev-vdW-DF2_prefactor_over_the_top_at_300_°C_per_s": "1.4e+13", "log10_rate_constant_per_s": {"rev-vdW-DF2": [7.5, 8.5, 9.3], "r²SCAN+rVV10": [7.1, 8.2, 9.0], "optB88-vdW": [8.0, 9.0, 9.6], "RPBE": [8.3, 9.2, 9.8], "range": [1.2, 1.0, 0.8], "range_without_RPBE": [0.9, 0.8, 0.6]}}, "backward": {"rev-vdW-DF2_zero_point_change_to_the_top_eV": 0.08, "rev-vdW-DF2_prefactor_over_the_top_at_300_°C_per_s": "3.2e+13", "log10_rate_constant_per_s": {"rev-vdW-DF2": [5.8, 7.2, 8.1], "r²SCAN+rVV10": [4.6, 6.1, 7.2], "optB88-vdW": [7.3, 8.4, 9.2], "RPBE": [12.3, 12.6, 12.7], "range": [7.7, 6.5, 5.5], "range_without_RPBE": [2.7, 2.3, 2.0]}}}, "in_rev-vdW-DF2": {"apart": {"Mo(cyclo[C(CHCH3)CHCHCHCH])(EtCp)*": "Mo to 4 Mo; C to 1 Mo (×4); H to 1 Mo; C to 2 Mo (×3)", "Mo(EtCp)*": "Mo to 4 Mo; H to 1 Mo; C to 1 Mo (×3); C to 3 Mo; C to 2 Mo", "cyclo[C(CHCH3)CHCHCHCH]*": "C to 2 Mo (×4); C to 1 Mo (×2)"}, "along_the_path": {"before": {"eV_against_the_top_on_the_structures_mesh": -0.55, "parting_Mo1–C25_Å": 2.45, "bonded": "Mo to 4 Mo; C to 1 Mo (×3); H to 1 Mo; C to 2 Mo (×4)"}, "top": {"eV_against_the_top_on_the_structures_mesh": 0.0, "parting_Mo1–C25_Å": 3.19, "bonded": "Mo to 4 Mo; C to 1 Mo (×4); H to 1 Mo; C to 2 Mo (×3)"}, "after": {"eV_against_the_top_on_the_structures_mesh": -0.27, "parting_Mo1–C25_Å": 3.8, "bonded": "Mo to 4 Mo; C to 2 Mo (×3); C to 1 Mo (×2); C to 3 Mo; H to 1 Mo"}}, "at_the_top": {"bonds_to_the_slab_Å": {"Mo1–Mo(s)": [2.57, 2.58, 2.79, 2.93], "C12–Mo(s)": [2.53], "H13–Mo(s)": [2.17], "C22–Mo(s)": [2.35, 2.55], "C24–Mo(s)": [2.22], "C25–Mo(s)": [2.41], "C27–Mo(s)": [2.22], "C29–Mo(s)": [2.47, 2.56], "C31–Mo(s)": [2.5, 2.53]}, "own_bonds_Å": {"C2–C6": 1.53, "Mo1–C9": 2.4, "C6–C9": 1.5, "Mo1–C10": 2.33, "C9–C10": 1.42, "Mo1–C12": 2.24, "C10–C12": 1.45, "Mo1–C14": 2.32, "C12–C14": 1.45, "Mo1–C16": 2.38, "C9–C16": 1.43, "C14–C16": 1.42, "C18–C22": 1.52, "C22–C24": 1.45, "C24–C25": 1.47, "C25–C27": 1.47, "C27–C29": 1.46, "C24–C31": 1.46, "C29–C31": 1.47}, "bader_charge_e": -1.17, "bader_charges_e": {"Mo1": 0.46, "C2": 0.03, "C6": 0.07, "C9": -0.1, "C10": -0.13, "C12": -0.26, "C14": -0.12, "C16": -0.14, "C18": 0.01, "C22": -0.26, "C24": -0.14, "C25": -0.23, "C27": -0.2, "C29": -0.23, "C31": -0.23}, "work_function_eV": {"clean": 4.84, "with_it": 3.84}, "d_band_centre_of_the_bonded_atoms_when_clean_eV": -0.2, "largest_move_of_a_slab_atom_Å": 0.18, "wavenumbers_cm-1": "154i 49 57 76 80 91 98 110 115 138 171 175 191 202 225 226 240 244 316 318 333 364 386 418 419 506 565 568 576 600 614 634 687 731 750 755 756 780 805 826 835 855 867 914 918 931 935 952 968 992 996 1012 1028 1031 1033 1047 1058 1104 1172 1174 1204 1211 1249 1251 1280 1293 1296 1306 1342 1353 1364 1369 1373 1382 1422 1444 1447 1453 1458 2611 2624 2714 2789 2907 2909 2947 2949 2997 3012 3015 3074 3083 3098 3121 3127 3145", "structure_Å": "Mo1 0.00 0.00 1.97; C2 0.59 -1.99 5.46; H3 0.57 -2.92 6.03; H4 1.30 -2.12 4.63; H5 0.98 -1.20 6.12; C6 -0.81 -1.65 4.94; H7 -1.20 -2.48 4.32; H8 -1.50 -1.58 5.80; C9 -0.93 -0.38 4.16; C10 -1.96 -0.09 3.23; H11 -2.81 -0.74 2.99; C12 -1.74 1.23 2.68; H13 -2.52 1.85 2.16; C14 -0.57 1.78 3.35; H15 -0.17 2.78 3.20; C16 -0.07 0.77 4.22; H17 0.83 0.86 4.83; C18 1.28 -5.36 2.83; H19 2.24 -5.87 2.85; H20 0.53 -6.05 2.39; H21 0.94 -5.21 3.87; C22 1.35 -4.03 2.09; H23 0.43 -3.40 2.25; C24 2.55 -3.22 2.23; C25 2.65 -1.76 2.12; H26 1.87 -1.13 2.62; C27 4.05 -1.37 2.30; H28 4.36 -0.49 2.87; C29 4.84 -2.59 2.22; H30 5.83 -2.65 2.65; C31 3.92 -3.74 2.19; H32 4.20 -4.71 2.62; Mo(s) 1.67 -1.09 0.02; Mo(s) 0.85 1.46 0.02; Mo(s) -1.07 -1.26 0.01; Mo(s) -1.87 1.34 0.16; Mo(s) 2.56 -3.81 0.09; Mo(s) -0.13 -3.73 0.05; Mo(s) 4.40 -1.20 0.11; Mo(s) 5.34 -3.76 0.10"}}, "notes": ["Whatever has over nine atoms other than H is in a wider cell than the rest. Each energy is taken against its own cell's clean slab."], "doubts": ["Some of these results are doubtful; see the notes after them."], "notes_on_the_results": {"doubts": ["Mo(cyclo[C(CHCH3)CHCHCHCH])(EtCp)* has a ring that lies on the slab, and holds its Mo by only one carbon, so it's well on the way to splitting.", "Mo(EtCp)* has a ring that lies on the slab, and holds its Mo by only one carbon, so it's well on the way to splitting."]}, "run_times": ["a search for a fragment's poses with the learned potential PET-MAD (132 atoms): 702 s on 16 vCPUs (AMD EPYC).", "a search for a step's saddles with the learned potential PET-MAD (132 atoms): 922 s on 16 vCPUs (AMD EPYC).", "rev-vdW-DF2 search for a saddle and its ends in our DFT code, with the learned potential PET-MAD choosing the steps, 2 runs (132 atoms): 1,326 to 2,074 s each on 16 vCPUs (AMD EPYC).", "rev-vdW-DF2 relaxation of a slab in our DFT code (100 atoms): 112 s on 16 vCPUs (AMD EPYC).", "rev-vdW-DF2 single point on a slab in our DFT code, with a search for lower electronic states, 3 runs (100 to 132 atoms): 64 to 849 s each on 16 vCPUs (AMD EPYC, Intel Xeon).", "r²SCAN+rVV10 single point on a slab in our DFT code, with a search for lower electronic states, 2 runs (100 to 132 atoms): 253 to 469 s each on 16 vCPUs (AMD EPYC, Intel Xeon).", "optB88-vdW single point on a slab in our DFT code, with a search for lower electronic states, 2 runs (100 to 132 atoms): 78 to 107 s each on 16 vCPUs (AMD EPYC).", "RPBE single point on a slab in our DFT code, with a search for lower electronic states, 2 runs (100 to 132 atoms): 63 to 91 s each on 16 vCPUs (AMD EPYC).", "searches for saddles and their ends with a learned potential, and not DFT (132 atoms): 24 s on one shared H100.", "rev-vdW-DF2 force constants of an adsorbate by finite differences in our DFT code, 6 runs (132 atoms): 1,045 to 2,318 s each on 16 vCPUs (AMD EPYC)."]}